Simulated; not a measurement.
{"formula": "C13H8F2O", "space_group": "C2/c", "property": "refractive index and optical absorption", "method": {"name": "r²SCAN+rVV10 by independent particles, moved to HSE06's gap, without excitons, local fields, phonons or spin–orbit coupling", "program": "dft", "known_error": "In our tests on three crystals of molecules or rare-gas atoms the refractive index was 6 to 9% too high, partly because their relaxed cells are denser than the measured ones."}, "notes": ["Local fields, which are strong in a molecule or a molecular ion, would lower the index most along its bonds, and can halve the birefringence, though they hardly changed a carbonate's.", "The onsets rest on HSE06's gap, which is too narrow in such crystals, and leave out excitons, which lower a real edge and so take back much of that error, or reverse it. In our two tests, that gap lay 0.3 and 0.4 eV above the measured edge of absorption.", "The remaining notes are on the crystal's structure and ground state.", "In a crystal of molecules, the gap in r²SCAN+rVV10 was typically 35 to 45% narrower than by G₀W₀ in our tests."], "structure": {"cell": {"a": 23.092, "b": 6.032, "c": 6.95, "beta": 100.27}, "sites": [["C", "4e", 0, 0.0324, 0.25], ["C", "8f", 0.0569, 0.1523, 0.2668], ["C", "8f", 0.0618, 0.3655, 0.1926], ["C", "8f", 0.1083, 0.0372, 0.3473], ["C", "8f", 0.1165, 0.4617, 0.1959], ["C", "8f", 0.1633, 0.1313, 0.354], ["C", "8f", 0.166, 0.342, 0.2763], ["H", "8f", 0.0231, 0.4583, 0.1294], ["H", "8f", 0.1041, 0.128, 0.9044], ["H", "8f", 0.1208, 0.374, 0.6373], ["H", "8f", 0.2033, 0.0455, 0.4174], ["O", "4e", 0, 0.8286, 0.25], ["F", "8f", 0.2193, 0.4354, 0.2804]], "relaxed_in": "r²SCAN+rVV10", "starting_structure": "a measured one from the Crystallography Open Database"}, "values": {"refractive_index_at_long_wavelengths": 1.79, "electronic_permittivity": 3.19, "refractive_index_at_589_nm": 1.84, "refractive_index_at_589_nm_by_polarisation": {"along c": 1.56, "along b": 1.91, "perpendicular to the bc plane": 2.03}, "birefringence_at_long_wavelengths": 0.411, "birefringence_at_589_nm": 0.473, "abbe_number": 19, "onset_of_direct_absorption_at_1_per_μm_eV": 4.15, "onset_above_band_gap_eV": 0.1, "onset_of_direct_absorption_at_10_per_μm_eV": 4.63, "direct_absorption_at_589_nm_per_μm": 0, "efficiency_of_an_ideal_solar_cell_0.5_μm_thick_by_direct_absorption_percent": 0.0}, "ground_state": {"method": "r²SCAN+rVV10", "program": "dft", "energy_above_hull_meV_per_atom": 250, "magnetic_order": "none"}, "notes_on_the_results": {"notes": ["Every transition is moved up by 0.92 eV, which makes the least direct gap 4.05 eV, as in HSE06. That is also its band gap.", "The transition across r²SCAN+rVV10's least direct gap, at Γ, is forbidden or nearly so: its Kane energy 2|p|²/m is under 0.01 eV. The first transition at that point whose mean Kane energy is 1 eV or more lies 0.67 eV higher.", "Some polarisation reaches 1 per μm at 4.12 eV, and at 4.68 eV all of them do, a spread of 0.56 eV. The first polarisation lies along b and the last at 4° from c, 90° apart.", "Up to 11 eV, the mean ε₂, smoothed by 0.1 eV, has peaks of 7.8 at 4.7 eV, 7.3 at 6.4 eV and 1.1 at 8.2 eV.", "The remaining notes are on the crystal's structure and ground state.", "Its volume ends 9% smaller and its cell's c ends 6% shorter than in the measured structure from which it began. The calculation leaves out thermal and zero-point expansion."]}, "run_times": {"this_property": ["HSE06 single point with band energies (48 atoms, 15 k-points, bands at 5 k-points): 21 s on 16 vCPUs (AMD EPYC).", "r²SCAN+rVV10 single point with independent-particle optics (48 atoms, 36 k-points, 196 bands, k·p interpolation between the k-points): 26 s on 16 vCPUs (AMD EPYC).", "r²SCAN+rVV10 single point with independent-particle optics (48 atoms, 36 k-points, 1 k-point for the optics, 68 empty bands): 21 s on 16 vCPUs (AMD EPYC).", "Together these used 18 vCPU-minutes."]}}